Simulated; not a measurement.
{"title": "Co-reactant's ligand exchange, on α-cristobalite SiO₂(101) with 4.9 single silanols per nm²: first AlH₃(NEtMe₂) binds at O–H and loses H as H₂; and in this step H₂O replaces the grafted group's H with OH, releasing H₂", "sort": "co-reactant's ligand exchange", "process": "Steps of this sort occur in a co-reactant's half-cycle of atomic layer deposition. These molecules and this surface are one of many combinations that were calculated for comparison, and need not be a working process.", "equation": "O–AlH₂(NEtMe₂)* + H₂O → O–AlH(OH)(NEtMe₂)* + H₂", "notation": "A star marks what is bound to the surface. The atoms before a grafted atom count the surface's hydrogens that its ligands have taken, and it may be bonded to more. NEtMe₂ is ethyldimethylamine.", "surface": "α-cristobalite SiO₂(101) with 4.9 single silanols per nm², carrying the product of O–H* + AlH₃(NEtMe₂) → O–AlH₂(NEtMe₂)* + H₂. Its Al atom is bonded to one O of the face's own", "molecules": ["AlH₃(NEtMe₂), (ethyldimethylamine)trihydridoaluminium (DMEAA)", "H₂O, water", "H₂, hydrogen"], "series": [{"series": "on several surfaces: first AlH₃(NEtMe₂) binds at X–H and loses H as H₂; and in this step H₂O replaces the grafted group's H with OH, releasing H₂", "what_changes": "the surface", "here": "α-cristobalite SiO₂(101) with 4.9 single silanols per nm²"}, {"series": "on α-cristobalite SiO₂(101) with 4.9 single silanols per nm²: first a precursor of Al binds at O–H and loses H as H₂; and in this step H₂O replaces the grafted group's H with OH, releasing H₂", "what_changes": "the rest of the precursor", "here": "AlH₃(NEtMe₂)"}, {"series": "on α-cristobalite SiO₂(101) with 4.9 single silanols per nm²: first AlH₃(NEtMe₂) binds at O–H and loses H as H₂; and in this step HY replaces the grafted group's H with Y, releasing H₂", "what_changes": "the molecule HY", "here": "H₂O"}, {"series": "on α-cristobalite SiO₂(101) with 4.9 single silanols per nm²: first AlH₃(NEtMe₂) binds at O–H and loses H as H₂; and in this step H₂O replaces the grafted group's H with OH, releasing H₂, with or without a helper, whose own adsorption counts in energies from the gas", "what_changes": "the helping molecule", "here": "none"}], "method": {"slab": "The slab was cut from the bulk crystal, with two sheets of tetrahedra. Its lowest layers are held at the bulk's places, and their cut bonds are capped with H. Its top was annealed with the learned potential PET-MAD-S 1.6, and r²SCAN+rVV10 then chose among several forms. The cell has r²SCAN+rVV10's own lattice constants. For this record DFT relaxed all but the 40 held atoms of the slab's 130 (AlSi₃₂C₄H₂₈NO₆₄), in a periodic cell of 12.86 by 12.86 Å at 99° (1.63 nm²) that is 27.5 Å high. Any DFT that went into making the slab beforehand, as for its lattice constants, was done in our DFT code, another plane-wave PAW code.", "dft": "Plane-wave PAW DFT in VASP 6.6.1, with a cutoff of 500 eV, the Γ point alone, Gaussian smearing of 0.01 eV and a dipole correction. Each gas is one molecule in a box, at the same cutoff. The PAW datasets are VASP's Al, C_GW_new, H_GW, N_GW_new, O_GW_new and Si, whose projectors are applied in real space on slabs. Structures were converged on r²SCAN+rVV10's own forces, to 0.03 eV/Å unless a doubt says otherwise, by our optimiser, in which a learned potential only chooses the next point. Each energy is then a single point from a fresh start, with its total moment held at a whole number. Where a closed shell on a slab had orbitals that polarise easily, or a narrow gap, a start with opposed moments was tried too, and a triplet if that won, if the gap was narrow or, in r²SCAN+rVV10, if one atom had filled and empty levels close together. A molecule with a small gap was tried at other total moments. Other methods began from r²SCAN+rVV10's moments, and on a slab kept an open shell's total. The lowest state is given, and that search can miss a lower one. The values in HSE06-D3(BJ), rev-vdW-DF2 and RPBE are such single points on r²SCAN+rVV10's structures, and not those methods' own minima or saddles. RPBE has no dispersion term, so can put a state that dispersion binds, as it does a large adsorbed molecule, far too high. Short launches in RPBE start each run, seed its spins, and print the charges of r²SCAN+rVV10's orbitals, which they then hold still. Their energies and forces, of which VASP can warn, aren't used.", "search": "Paths were searched with the potential PET-MAD (PET-MAD-S 1.6, learned from r²SCAN without spin), with D3(BJ) added. From 6 choices of reacting atoms it relaxed 222 poses with the bonds half made, tried to climb from 32 of them to saddles, and drove the bonds from 20 other starts, and found 43 paths, repeats included. The choices were of these sorts: at the grafted Al, with the molecule's hydrogen going straight to the H; at the grafted Al, with the molecule's proton passed on by an OH bonded to one Si. A second learned potential made 184 further searches for saddles and relaxed 200 poses of the adsorbed gas. The path that is given began as the second potential's proposal. 10 of the lowest paths were then tried in DFT. The record gives one that runs downhill from the gas if there is one, and otherwise the lowest, preferring those without side reactions. Each saddle has a negative curvature in DFT, and was followed down on both sides. A lower path, or another reaction altogether, may exist. Any barrier between the gas and the path's start wasn't searched for in DFT.", "zero_point_terms": "They are harmonic, from the vibrations of 11 atoms at and around the reacting bonds, with all the others held. Each is for r²SCAN+rVV10's own states, and needn't suit a method whose value is between others. DFT's are from central differences of 0.03 Å, which soften the turning of an X–H, so that a free H₂'s or HF's reads up to about 200i cm⁻¹. "}, "known_errors": ["This sort of step missed our check against measurements. Against 4 measured apparent activation energies, of silanes with silica's OH and of water with Al–CH₃, with zero-point terms added, r²SCAN+rVV10 was off by 0.27 eV on average (31% of their mean size), and too low in 2. On the same structures the error was 0.26 eV (30%) in HSE06-D3(BJ), 0.28 eV (33%) in rev-vdW-DF2, 0.48 eV (56%) in RPBE. Of 5 differences over 0.3 eV between those cases, r²SCAN+rVV10 had the right sign in 3, and was off by 0.45 eV (55%) on average. One reference was measured in supercritical CO₂, and one is our slope through two measured rates. No barrier of a metal precursor, or on a nitride, was checked. As a rough test of energies, one molecule's ligand exchanges in r²SCAN+rVV10 released this share of a whole cycle's measured heat, which includes the film's condensation: 72% for Al₂O₃. These checks, and any counts of repeated searches, are from calculations in our DFT code, another code. On our DFT code's structures for 81 cases, VASP's barriers and energies differed from that code's by a mean 0.016 eV in r²SCAN+rVV10 (1.4% of their mean size), by 0.009 eV or less in HSE06-D3(BJ) and RPBE (under 1%), and by 0.031 eV in rev-vdW-DF2 (3%). In the 38 quickest of 64 cases that were repeated whole, r²SCAN+rVV10's values differed by a median 0.013 eV (1%). But three of those searches ended with another path or site, and had values up to fourfold, or 1.5 eV, apart.", "In 97 random steps of this kind, searched with one potential, a second search with twice the tries found a path more than 0.1 eV lower, or one with no barrier, in 16, where barriers averaged 0.9 eV. Three slower ones hadn't ended, and neither search can find a mechanism that wasn't among its routes.", "In our DFT code, a finer k-mesh moved barriers and reaction energies by under 0.01 eV on average (under 1%), and by 0.17 eV at most.", "Energies are electronic ones, extrapolated to no smearing, with no zero-point, thermal or entropy terms and no spin–orbit coupling. They hold for this slab and coverage, and the slab's size wasn't varied for this case."], "reacting_bonds": {"site_and_mechanism": "at the grafted Al, with the molecule's proton passed on by an OH bonded to one Si", "bonds_to_form": ["Al112–O131", "H132–O105", "H109–H113"], "bonds_to_break": ["O131–H132", "O105–H109", "Al112–H113"]}, "outcome": "One saddle was found on the path.", "values": [{"quantity": "barrier", "definition": "The energy of the saddle less that of the adsorbed complex. The path itself starts 0.10 eV above the latter, and no barrier between those two was calculated.", "eV": {"r²SCAN+rVV10": 0.47, "HSE06-D3(BJ)": 0.65, "rev-vdW-DF2": 0.52, "RPBE": 0.79}, "agreement": "The slab's 3 methods with dispersion span 0.18 eV, or 38% of r²SCAN+rVV10's value.", "zero_point_term_to_add_eV": {"r²SCAN+rVV10": -0.05}}, {"quantity": "saddle's energy from the gas", "definition": "The energy of the saddle less that of the reactants apart. It's negative where the saddle lies below the gas's level.", "eV": {"r²SCAN+rVV10": -0.3, "HSE06-D3(BJ)": -0.09, "rev-vdW-DF2": -0.19, "RPBE": 0.4}, "agreement": "The slab's 3 methods with dispersion agree on the sign, and span 0.21 eV, or 70% of r²SCAN+rVV10's value. RPBE, without dispersion, has the opposite sign to r²SCAN+rVV10.", "zero_point_term_to_add_eV": {"r²SCAN+rVV10": 0.05}}, {"quantity": "reverse barrier", "definition": "The energy of the saddle less that of the path's end.", "eV": {"r²SCAN+rVV10": 1.41, "HSE06-D3(BJ)": 1.41, "rev-vdW-DF2": 1.41, "RPBE": 1.62}, "agreement": "The slab's 3 methods with dispersion span 0.00 eV, or 0% of r²SCAN+rVV10's value.", "zero_point_term_to_add_eV": {"r²SCAN+rVV10": 0.1}}, {"quantity": "adsorption energy", "definition": "The energy of the adsorbed complex less that of the reactants apart. It's negative where the gas binds, before it reacts. Only places near the reacting sites were searched.", "eV": {"r²SCAN+rVV10": -0.76, "HSE06-D3(BJ)": -0.74, "rev-vdW-DF2": -0.71, "RPBE": -0.39}, "agreement": "The slab's 3 methods with dispersion agree on the sign, and span 0.05 eV, or 7% of r²SCAN+rVV10's value. RPBE, without dispersion, has the same sign as r²SCAN+rVV10.", "zero_point_term_to_add_eV": {"r²SCAN+rVV10": 0.1}}, {"quantity": "reaction energy", "definition": "The energy of the products apart less that of the reactants apart. It's negative where the step releases energy. The surface after was relaxed from this path's end, and may not be in its lowest form.", "eV": {"r²SCAN+rVV10": -1.64, "HSE06-D3(BJ)": -1.42, "rev-vdW-DF2": -1.53, "RPBE": -1.23}, "agreement": "The slab's 3 methods with dispersion agree on the sign, and span 0.22 eV, or 13% of r²SCAN+rVV10's value. RPBE, without dispersion, has the same sign as r²SCAN+rVV10.", "zero_point_term_to_add_eV": {"r²SCAN+rVV10": -0.11}}, {"quantity": "reaction energy before anything leaves", "definition": "The energy of the path's end less that of the reactants apart.", "eV": {"r²SCAN+rVV10": -1.71, "HSE06-D3(BJ)": -1.51, "rev-vdW-DF2": -1.6, "RPBE": -1.22}, "agreement": "The slab's 3 methods with dispersion agree on the sign, and span 0.20 eV, or 12% of r²SCAN+rVV10's value. RPBE, without dispersion, has the same sign as r²SCAN+rVV10.", "zero_point_term_to_add_eV": {"r²SCAN+rVV10": -0.06}}, {"quantity": "desorption energy of what leaves", "definition": "The energy of the products apart less that of the path's end. It includes the surface's relaxation afterwards, and no barrier to it was searched for.", "eV": {"r²SCAN+rVV10": 0.07, "HSE06-D3(BJ)": 0.09, "rev-vdW-DF2": 0.07, "RPBE": 0.0}, "agreement": "The slab's 3 methods with dispersion agree on the sign, and span 0.02 eV.", "zero_point_term_to_add_eV": {"r²SCAN+rVV10": -0.06}}], "rate_constants": {"about": "log₁₀ of rates in s⁻¹ over one saddle at one site, by harmonic transition-state theory. Each takes its method's energies, and r²SCAN+rVV10's quantum vibrations of the atoms that the zero-point terms cover, with those under 50 cm⁻¹ raised to that. The spread is that of the methods with dispersion. It isn't the whole error, since tunnelling, other paths, anharmonic motion and the other atoms' entropy are left out. None is given where a barrier is too low for the theory, or from a molecule that the method binds by under 3kT. They haven't been checked against measurements, and aren't rates of growth or etching.", "tables": [{"of": "From the gas over the saddle. It's for a free site and an ideal gas at 1 Torr, and holds while adsorbed molecules mostly desorb again. None is given where they would mostly fill the site.", "rates": [{"celsius": 100, "log10_per_second": {"r²SCAN+rVV10": null, "HSE06-D3(BJ)": 2.6, "rev-vdW-DF2": 4.0, "RPBE": -4.0}}, {"celsius": 200, "log10_per_second": {"r²SCAN+rVV10": 4.6, "HSE06-D3(BJ)": 2.4, "rev-vdW-DF2": 3.4, "RPBE": -2.9}, "spread_in_decades": 2.2}, {"celsius": 300, "log10_per_second": {"r²SCAN+rVV10": 4.0, "HSE06-D3(BJ)": 2.2, "rev-vdW-DF2": 3.1, "RPBE": -2.1}, "spread_in_decades": 1.8}, {"celsius": 400, "log10_per_second": {"r²SCAN+rVV10": 3.6, "HSE06-D3(BJ)": 2.1, "rev-vdW-DF2": 2.8, "RPBE": -1.6}, "spread_in_decades": 1.5}]}, {"of": "From the adsorbed complex over the saddle. The molecule can desorb instead, so this doesn't rank gases by how readily they react.", "rates": [{"celsius": 100, "log10_per_second": {"r²SCAN+rVV10": 6.7, "HSE06-D3(BJ)": 4.2, "rev-vdW-DF2": 5.9, "RPBE": 2.3}, "spread_in_decades": 2.5}, {"celsius": 200, "log10_per_second": {"r²SCAN+rVV10": 7.8, "HSE06-D3(BJ)": 5.8, "rev-vdW-DF2": 7.1, "RPBE": 4.3}, "spread_in_decades": 2.0}, {"celsius": 300, "log10_per_second": {"r²SCAN+rVV10": 8.5, "HSE06-D3(BJ)": 6.9, "rev-vdW-DF2": 7.9, "RPBE": 5.6}, "spread_in_decades": 1.6}, {"celsius": 400, "log10_per_second": {"r²SCAN+rVV10": 8.9, "HSE06-D3(BJ)": 7.6, "rev-vdW-DF2": 8.5, "RPBE": 6.5}, "spread_in_decades": 1.3}]}]}, "notes": ["A separate search over sites and conformers found no product of this equation alone that lies more than 0.05 eV below this path's.", "HSE06-D3(BJ)'s exact exchange is on VASP's coarser grid (PRECFOCK = Fast). "], "states": {"about": "All of these are r²SCAN+rVV10's, unless a key names another method. An atom's number is its place in the cell, and a bonded neighbour is any atom within about 1.3 times the sum of the covalent radii, which at a saddle can be a mere contact. Energies count from the surface before the step, with any arriving gas far away. An imaginary wavenumber is from DFT's curvature along a direction that the optimiser's model gave, so its size is roughly a lower limit. Stiff vibrations are the harmonic ones above 1300 cm⁻¹, of the atoms around the reacting bonds alone. A slab's gap and edges are those of the whole thin slab at its k-points, surface states and underside included, so they aren't the material's own. Where a molecule has no bound empty level, its LUMO is a state of its box. The dipole is the whole cell's, and is positive where its positive end is on top. Bader's charges are from VASP's smooth valence density, in basins that critic2 found, and in tests lay up to 0.23 e from those of our DFT code (about 6% of Si's, and 10% of H's). ", "in_order": [{"state": "the surface before the step", "is": "a minimum", "lengths_Å": {"H109–H113": 1.64, "O105–H109": 0.98, "Al112–H113": 1.61}, "stiff_vibrations_per_cm": [1812, 1904, 3431], "bonded_neighbours_Å": {"O105": "H109 0.98, Si82 1.62", "H109": "O105 0.98", "Al112": "H114 1.59, H113 1.61, O98 1.72, N117 2.02", "H113": "Al112 1.61"}, "bader_charges_e": {"O105": -1.5, "H109": 0.68, "Al112": 2.32, "H113": -0.72}, "gap_eV": {"r²SCAN+rVV10": 5.65, "HSE06-D3(BJ)": 6.37}, "band_edges_from_the_vacuum_eV": {"r²SCAN+rVV10": {"highest_filled": -6.58, "lowest_empty": -0.93}, "HSE06-D3(BJ)": {"highest_filled": -7.17, "lowest_empty": -0.8}}, "dipole_e_Å": 0.54}, {"state": "the arriving gas", "is": "a molecule of H₂O", "lengths_Å": {"O131–H132": 0.96}, "stiff_vibrations_per_cm": [1629, 3778, 3882], "bonded_neighbours_Å": {"O131": "H132 0.96, H133 0.96", "H132": "O131 0.96"}, "bader_charges_e": {"O131": -1.25, "H132": 0.62}, "homo_lumo_gap_eV": {"r²SCAN+rVV10": 7.19, "HSE06-D3(BJ)": 7.95}}, {"state": "the adsorbed complex", "is": "a minimum off the path, the lowest that was found with the gas whole, which may lie at another site", "energy_eV": -0.76, "lengths_Å": {"O131–H132": 0.96, "O131–H110": 1.79, "H133–O99": 1.8}, "stiff_vibrations_per_cm": [1649, 1795, 1902, 3419, 3443, 3836], "bonded_neighbours_Å": {"O99": "H102 0.97, Si75 1.65", "H110": "O106 0.97", "O131": "H132 0.96, H133 0.98", "H132": "O131 0.96", "H133": "O131 0.98"}, "bader_charges_e": {"O99": -1.51, "H110": 0.7, "O131": -1.3, "H132": 0.65, "H133": 0.67, "sum over the atoms from the gas": 0.02}, "gap_eV": {"r²SCAN+rVV10": 5.55, "HSE06-D3(BJ)": 6.16}, "dipole_e_Å": 0.75}, {"state": "the path's start", "is": "a minimum", "energy_eV": -0.67, "lengths_Å": {"Al112–O131": 1.98, "H132–O105": 1.82, "H109–H113": 1.54, "O131–H132": 0.98, "O105–H109": 0.99, "Al112–H113": 1.68}}, {"state": "the saddle", "is": "a saddle", "energy_eV": -0.3, "lengths_Å": {"Al112–O131": 1.89, "H132–O105": 1.57, "H109–H113": 0.88, "O131–H132": 1.02, "O105–H109": 1.38, "Al112–H113": 1.86}, "angles_deg": {"H132–O131–Al112": 111, "H113–Al112–O131": 81, "O131–H132–O105": 153, "H109–O105–H132": 74, "O105–H109–H113": 170, "Al112–H113–H109": 109}, "imaginary_wavenumber_per_cm": 395, "stiff_vibrations_per_cm": [1432, 1626, 1851, 2487, 2787, 3454], "bonded_neighbours_Å": {"O105": "Si82 1.59", "H109": "H113 0.88", "Al112": "H114 1.60, H113 1.86, O98 1.72, O131 1.89, N117 2.09", "H113": "H109 0.88, Al112 1.86", "O131": "H133 0.98, H132 1.02, Al112 1.89", "H132": "O131 1.02"}, "bader_charges_e": {"O105": -1.49, "H109": 0.4, "Al112": 2.4, "H113": -0.47, "O131": -1.41, "H132": 0.68}, "gap_eV": {"r²SCAN+rVV10": 5.62, "HSE06-D3(BJ)": 6.4}, "dipole_e_Å": 0.57}, {"state": "the path's end", "is": "a minimum", "energy_eV": -1.71, "lengths_Å": {"Al112–O131": 1.75, "H132–O105": 1.0, "H109–H113": 0.75, "O131–H132": 1.63, "O105–H109": 2.65, "Al112–H113": 5.9}, "stiff_vibrations_per_cm": [1903, 3005, 3846, 4316], "bonded_neighbours_Å": {"O105": "H132 1.00, Si82 1.61", "H109": "H113 0.75", "Al112": "H114 1.59, O98 1.72, O131 1.75, N117 2.01", "H113": "H109 0.75", "O131": "H133 0.96, Al112 1.75", "H132": "O105 1.00"}, "bader_charges_e": {"O105": -1.52, "H109": 0.04, "Al112": 2.39, "H113": -0.04, "O131": -1.47, "H132": 0.69}, "gap_eV": {"r²SCAN+rVV10": 5.99, "HSE06-D3(BJ)": 6.76}, "dipole_e_Å": 0.68}, {"state": "the surface after the step", "is": "a minimum", "lengths_Å": {"Al112–O131": 1.75, "H132–O105": 1.0, "O131–H132": 1.63}, "stiff_vibrations_per_cm": [1904, 3018, 3845], "bonded_neighbours_Å": {"O105": "H132 1.00, Si82 1.61", "Al112": "H114 1.59, O98 1.72, O131 1.75, N117 2.01", "O131": "H133 0.96, Al112 1.75", "H132": "O105 1.00"}, "bader_charges_e": {"O105": -1.52, "Al112": 2.39, "O131": -1.47, "H132": 0.69}, "gap_eV": {"r²SCAN+rVV10": 5.94, "HSE06-D3(BJ)": 6.69}, "band_edges_from_the_vacuum_eV": {"r²SCAN+rVV10": {"highest_filled": -6.76, "lowest_empty": -0.82}, "HSE06-D3(BJ)": {"highest_filled": -7.39, "lowest_empty": -0.7}}, "dipole_e_Å": 0.64}, {"state": "the leaving gas", "is": "a molecule of H₂", "lengths_Å": {"H109–H113": 0.74}, "stiff_vibrations_per_cm": [4387], "bonded_neighbours_Å": {"H109": "H113 0.74", "H113": "H109 0.74"}, "bader_charges_e": {"H109": 0.0, "H113": 0.0}, "homo_lumo_gap_eV": {"r²SCAN+rVV10": 10.86, "HSE06-D3(BJ)": 11.46}}]}, "structures": {"about": "Positions in Å of the reacting groups and the atoms that hold them, with the vacuum along +z. The slab is periodic in its plane, so two bonded atoms may be printed a cell apart. The minima and saddles are r²SCAN+rVV10's.", "the path's start": "Si82 3.44 2.79 12.82; O98 3.12 -1.57 13.94; O105 3.40 2.23 14.33; H109 2.75 1.58 14.69; Al112 3.13 -0.96 15.58; H113 2.20 0.43 15.55; H114 3.95 -1.82 16.66; N117 1.36 -1.86 16.46; O131 4.73 0.19 15.43; H132 4.61 1.01 14.92; H133 5.54 -0.28 15.11", "the saddle": "Si82 3.40 2.70 12.85; O98 3.19 -1.50 13.85; O105 3.26 2.02 14.28; H109 2.60 1.03 14.98; Al112 3.40 -1.06 15.50; H113 2.28 0.42 15.53; H114 4.28 -1.99 16.45; N117 1.65 -1.72 16.42; O131 4.71 0.30 15.42; H132 4.38 1.10 14.88; H133 5.56 -0.04 15.08", "the path's end": "Si82 3.37 2.75 12.80; O98 3.34 -1.46 13.80; O105 2.98 2.13 14.24; H109 1.48 3.52 15.92; Al112 3.97 -1.27 15.39; H113 0.89 3.67 16.36; H114 4.90 -2.39 16.02; N117 2.29 -1.42 16.49; O131 4.36 0.41 15.66; H132 3.57 1.50 14.75; H133 5.30 0.63 15.68"}, "run_times": ["search for the lowest product with the learned potential PET-MAD and D3(BJ), 2 runs (132 to 133 atoms): 719 to 850 s each on 16 vCPUs (AMD EPYC).", "first guesses at the step's saddles with the learned potential PET-MAD and D3(BJ), 2 runs (132 to 133 atoms): 622 to 810 s each on 16 vCPUs (AMD EPYC).", "relaxations with a learned potential, and not DFT, 3 runs (130 to 133 atoms): 31 to 49 s each on one shared H100.", "checks of the proposed structures with the learned potential PET-MAD and D3(BJ), 3 runs (132 to 133 atoms): 63 to 614 s each on 8 vCPUs (AMD EPYC, Intel Xeon).", "r²SCAN+rVV10 relaxation in VASP, with the learned potential PET-MAD choosing the steps (112 atoms): 765 s on 16 vCPUs (AMD EPYC).", "r²SCAN+rVV10 single point in VASP, after a rough start in RPBE, 21 runs (112 to 133 atoms): 240 to 764 s each on 32 vCPUs (AMD EPYC, Intel Xeon).", "r²SCAN+rVV10 relaxation of a molecule in VASP, with the learned potential PET-MAD choosing the steps, 3 runs (2 to 20 atoms): 53 to 1,110 s each on 8 vCPUs (AMD EPYC, Intel Xeon).", "r²SCAN+rVV10 single point of a molecule in VASP, after a rough start in RPBE, 3 runs (2 to 20 atoms): 79 to 174 s each on 8 vCPUs (AMD EPYC, Intel Xeon).", "r²SCAN+rVV10 relaxation in VASP, with the learned potential PET-MAD choosing the steps, 17 runs (130 to 133 atoms): 411 to 1,913 s each on 32 vCPUs (AMD EPYC, Intel Xeon).", "search for the step's paths with the learned potential PET-MAD and D3(BJ) (133 atoms): 5,206 s on 16 vCPUs (AMD EPYC).", "searches for saddles and their ends with a learned potential, and not DFT, 3 runs (133 atoms): 19 to 501 s each on one shared H100.", "turning groups about their bonds, with no energies: 4 s on 4 vCPUs (AMD EPYC).", "r²SCAN+rVV10 search for saddles and their ends in VASP, with the learned potential PET-MAD choosing the steps (133 atoms): 10,863 s on 32 vCPUs (Intel Xeon).", "rev-vdW-DF2 single point of a molecule in VASP, after a rough start in RPBE, 2 runs (2 to 3 atoms): 31 to 42 s each on 8 vCPUs (AMD EPYC).", "RPBE single point of a molecule in VASP, after a rough start in RPBE, 2 runs (2 to 3 atoms): 17 s each on 8 vCPUs (AMD EPYC).", "HSE06-D3(BJ) single point of a molecule in VASP, after a rough start in RPBE, 2 runs (2 to 3 atoms): 23 to 25 s each on 8 vCPUs (AMD EPYC).", "rev-vdW-DF2 single point in VASP, after a rough start in RPBE, 5 runs (130 to 133 atoms): 224 to 399 s each on 16 vCPUs (AMD EPYC).", "RPBE single point in VASP, after a rough start in RPBE, 5 runs (130 to 133 atoms): 149 to 289 s each on 16 vCPUs (AMD EPYC, Intel Xeon).", "HSE06-D3(BJ) single point in VASP, after a rough start in RPBE, 5 runs (130 to 133 atoms): 363 to 857 s each on 32 vCPUs (AMD EPYC, Intel Xeon).", "r²SCAN+rVV10 force constants by finite differences in VASP, 5 runs (130 to 133 atoms): 4,529 to 9,481 s each on 32 vCPUs (AMD EPYC, Intel Xeon).", "r²SCAN+rVV10 force constants by finite differences in VASP, 2 runs (2 to 3 atoms): 205 to 363 s each on 8 vCPUs (AMD EPYC)."]}